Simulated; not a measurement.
{"formula": "NdCo12B6", "space_group": "R-3m", "property": "orbital make-up of the electronic states", "method": {"name": "r²SCAN, with Löwdin's projections of the states", "program": "our DFT code", "known_error": "In our tests on 61 crystals, our DFT code and VASP agreed within 0.05 eV on a centre and 1 point on a share nine times in ten, but another choice of orbitals often changes a share by 10 to 60% of itself, and typically moves a centre by 0.1 eV, or by 0.3 for an early metal's d and 0.7 for a metal's p."}, "notes": ["Our DFT code projects the states on free atoms' orbitals, made orthogonal by Löwdin's method, and our own script averages over energy, so counts and shares are approximate.", "A shell's centre is the mean energy of the middle 80% of its filled states, over all its element's atoms, and its marks are the means around their 10% and 90% points. Its count includes its share of the bonds, so a formally empty shell has one too.", "Energies are from the Fermi level, and states are counted down to −12 eV, or −17 for Nd 5d and B 2p. A shell may have gaps between its marks, so its centre is a mean and needn't be a level. Weight in a distant band can pull a mark far out, and the centre too.", "Densities of states are of both spins, and are converged to about 5%, except beside narrow peaks and in dips. Those at the Fermi level are averaged over about 0.1 eV, so beside a steep edge they take in its tail.", "The rest of the states lies in shells that aren't named, such as most elements' outer s, or in no orbital, as between the atoms. Most metals' empty p shells aren't projected on, so their neighbours' counts and shares take in part of that weight.", "The d shell of Nd is wide enough to take in part of the neighbours' states, so its weight in the filled states and at the Fermi level can be too high.", "The remaining notes are on the crystal's structure and ground state.", "Nd is calculated as trivalent, with its 4f electrons held in the core, so their moment and levels are left out. Its PAW file is pslibrary's, regenerated with an added f projector that was set by agreement with VASP.", "r²SCAN can give a metal moments that are too large, or that the real one lacks, and can choose the wrong order."], "values": {"filled_shells": {"Nd 5d": {"electrons_per_atom": 2.2, "centre_eV": -2.98, "lower_mark_eV": -7.5, "upper_mark_eV": -0.7}, "Co 3d": {"electrons_per_atom": 7.8, "centre_eV": -2.3, "lower_mark_eV": -4.8, "upper_mark_eV": -0.5}, "B 2p": {"electrons_per_atom": 2.7, "centre_eV": -4.35, "lower_mark_eV": -6.8, "upper_mark_eV": -2.0}}, "states_at_the_fermi_level_per_eV_per_atom": 0.55, "mean_states_per_eV_per_atom_in_ranges_from_the_fermi_level": {"−1.5 to 0 eV": 1.23, "−0.3 to 0 eV": 0.75, "0 to 0.3 eV": 0.48, "0 to 1.5 eV": 0.6}, "shares_at_the_fermi_level_percent": {"Co 3d": 80, "B 2p": 9, "Nd 5d": 3, "the rest": 8}, "states_at_the_fermi_level_per_eV_per_atom_of_its_element": {"Nd 5d": 0.3, "Co 3d": 0.69, "B 2p": 0.16}}, "structure": {"cell": {"a": 9.386, "c": 7.391}, "sites": [["Nd", "3a", 0, 0, 0], ["Co", "18g", 0.3666, 0, 0.5], ["Co", "18h", 0.0914, 0.9086, 0.3694], ["B", "18h", 0.1479, 0.8521, 0.6227]], "relaxed_in": "r²SCAN", "starting_structure": "a calculated one from the Materials Project"}, "ground_state": {"method": "r²SCAN", "program": "our DFT code", "energy_above_hull_meV_per_atom": 0, "magnetic_order_without_4f_moments": "ferromagnetic"}, "notes_on_the_results": {"notes": ["Within 1.5 eV of the Fermi level the density of states, per eV and atom and averaged over about 0.1 eV, is highest (1.49) at −1.35 eV. Within 1.5 eV of the Fermi level it is lowest (0.41) at the upper end of that range."]}, "run_times": {"this_property": ["Our DFT code, r²SCAN single point with density of states (19 atoms, 7×7×7 k-mesh, 12×12×12 k-mesh for the density of states, spin-polarised): 78 s on 16 vCPUs (AMD EPYC)."]}}